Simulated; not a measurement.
{"formula": "BaTe", "space_group": "P6_3/mmc", "property": "point defect", "of": {"defect": "Sr on Ba's site"}, "method": {"name": "HSE06 supercell at one k-point, with the atoms held where r²SCAN+rVV10 left them after a search in PBEsol, and corrected for its size", "program": "VASP 6.6.1, with our DFT code for the band gap and the permittivities, and pydefect 0.10.1 for the correction"}, "notes": ["Charges from +2 to −2 were calculated, in a supercell of 48 atoms whose images lie 9.6 Å apart. There, at one mean-value k-point, away from Γ, VASP relaxed 16 defect structures with PBEsol, and then, with r²SCAN+rVV10, the best at each charge that the defect held. A relaxation stops, often at its first step in the second functional, once it is predicted to gain under 4 meV more in the first or 8 meV in the second, and that gain is counted. One that runs out of steps may have up to 50 meV left. The size correction (after Kumagai and Oba) uses a static permittivity of 9.3 to 13.2 by axis.", "An electron that might trap itself beside it wasn't sought. Only the nearest neighbours are listed, so longer bonds may be left out.", "The remaining notes are on the crystal's structure and ground state.", "The gap in r²SCAN+rVV10 is typically 20 to 30% too narrow, by our tests."], "values": {"host_band_gap_eV": 2.01, "stable_charges": [0], "transition_levels": []}, "structure": {"cell": {"a": 4.803, "c": 8.586}, "sites": [["Ba", "2c", "1/3", "2/3", 0.25], ["Te", "2a", 0, 0, 0]], "relaxed_in": "r²SCAN+rVV10", "starting_structure": "a calculated one from the Alexandria database"}, "ground_state": {"method": "r²SCAN+rVV10", "program": "our DFT code", "energy_above_hull_meV_per_atom": 79, "magnetic_order": "none"}, "notes_on_the_results": {"notes": ["VASP then ran HSE06 on one of the defect's structures and on the perfect cell, with the atoms held. Those are the states that were stable in r²SCAN or might become so, and the hybrid hasn't tested any other charge. The valence-band top is the perfect cell's highest level, moved by r²SCAN's step from its k-point to the true top, and the gap of 2.0 eV is HSE06's by our DFT code. These values leave out spin–orbit coupling, which narrows the ground state's gap by 0.09 eV.", "The defect is neutral at every Fermi level, with no level found in the gap. No positive state was found to be stable in the gap. No negative state was found to be stable in the gap.", "Counting from the valence-band top, the study from r²SCAN+rVV10's energies, in the same gap, has no level in the gap.", "At a charge of 0, it has 6 Te at 3.44 Å, where Ba had 6 Te at 3.51 Å.", "The remaining notes are on the crystal's structure and ground state.", "The crystal lies 79 meV per atom above another structure of this formula, a measured one (COD 9008602) in space group Fm-3m."], "on_the_method": {"known_error": "This sort of defect wasn't checked systematically, but donors' levels deeper than 0.1 eV were 0.3 eV from measured ones on average, and anion vacancies' 0.5 eV."}}, "run_times": {"this_property": ["Our DFT code, r²SCAN single point, 2 runs (4 atoms): 4 s (75 k-points) and 5 s (320 k-points) on 4 vCPUs (AMD EPYC).", "Our DFT code, r²SCAN single point with band energies, 3 runs (4 atoms): from 5 s (75 k-points, bands at 19 k-points) to 7 s (144 k-points, bands at 4 k-points) on 4 vCPUs, summing to 19 s.", "Our DFT code, HSE06 single point with band energies (4 atoms, 75 k-points, bands at 1 k-point): 20 s on 16 vCPUs (Intel Xeon).", "Our DFT code, r²SCAN DFPT Γ-point phonons, permittivity and Born charges with their ground state (4 atoms, 144 k-points, 405-point k-mesh for the density and further k-points of its own for the field's response): 99 s on 4 vCPUs (Intel Xeon).", "pydefect, finite-size charge corrections, 17 runs: 2 to 6 s each on 4 vCPUs, summing to 49 s.", "Its runs, timed or not, include those on the perfect crystal, and the semilocal search for the defect's structures."]}}